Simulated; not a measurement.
{"conductor": "Mo (bcc)", "boundary": "Σ13 (431)[-111] symmetric tilt boundary", "disorientation_deg": 27.8, "guest": "Mg", "series": ["The resistance that guests add to the Σ13 (431)[-111] symmetric tilt boundary of Mo (bcc)", "The resistance that Mg adds to conductors' grain boundaries"], "method": "Landauer transmission at zero bias between two semi-infinite perfect crystals, from plane-wave PAW DFT in our DFT code, in r²SCAN, PBEsol and LAK (the meta-GGA of Lebeda, Aschebrock and Kümmel), all on one structure. The junction's potential comes from a slab of 78 atoms, with about 15 Å or more of each crystal, k-points that span 38 Å or more, a Gaussian smearing of 0.1 eV and no search for lower electronic states. Each crystal's potential comes from a bulk run of its own. The plane waves fade out smoothly around 450 eV in r²SCAN, 300 eV in PBEsol and 570 eV in LAK. The conductance per area, G, is averaged over the electrons' energies at 300 K, with the atoms at rest, and is summed over 1,016 inequivalent k-points in r²SCAN, which the program refined. With G₁ and G₂ the perfect crystals' ballistic conductances, the specific resistance is 1/G − (1/G₁ + 1/G₂)/2, a formula that takes the arriving electrons' directions to be randomised. 1 fΩ m² is 10⁻¹⁵ Ω m². Those sizes and methods are of the cell with 3.95 guests per nm². The clean boundary has the same cutoffs, in its own repeat.", "structure_found_by": "The clean boundary is flat, ordered and at 0 K. 2,399 trials on interatomic potentials, ranked by the learned potential PET-MAD, proposed its forms. r²SCAN relaxed the best in a periodic bicrystal, whose boundaries are about 13 Å apart, and this is the lowest that ended soundly, or the simplest that ties with it. It was then set between two perfect crystals at r²SCAN's lattice, which were held at the offset of that bicrystal's grains, and r²SCAN relaxed the 19 Å between them again, in a slab with about 7 Å or more of each. At 0.99 guests per nm², a learned potential proposed the guest's sites, r²SCAN relaxed 6 of them, and the lowest sound one was taken. Each denser cell starts from that site in a smaller repeat, with no new search, so it needn't be the lowest form at its coverage, and whether it would form wasn't calculated. Every cell was relaxed as a bicrystal with guests at one of its two boundaries, whose grains could part and slide, and then between perfect crystals as the clean one was. The guests are an ordered array, and not a random one. The dilute guest had no moment over 0.1 μB, so no cell has spin.", "tests": "On 15 ordered grain boundaries in 11 conductors, 25 Å of each crystal in the slab changed the resistance by at most 0.5%. Relaxing a region about 10 Å thicker around each of those boundaries changed its resistance by at most 2%. As a second code, SIESTA with TBtrans repeated 200 of our smaller ordered boundaries in PBEsol, on the same structures and by the same formula. Of those, 95 had a guest, and 183 were drawn at random. It gave no result on 2 more. Our DFT code's whole resistance differed from SIESTA's by a median 1.3%, and by at most 20%. In seven null tests, in which the guest was the host's own atom in a shaken supercell, the resistance came within 1.5% of the clean boundary's, and our margin for a real change is twice that. Without the refined run, what the guests add in the main method moved by a median 0.2% of the clean boundary's resistance, and by at most 3%, in 51 cells of 19 cases. A null test at copper's coherent twin was then 3.6% off, so without that run the margin is 7% at a boundary that reflects under a tenth.", "lab_check": "We found no usable measurement of what a known amount of an impurity adds to a boundary's resistance. On elemental metals' clean boundaries this method missed its lab check, as in earlier studies, since real polycrystals resisted up to several times as much.", "the_dilute_site": {"about": "In r²SCAN, PBEsol and RPBE, on r²SCAN's structures, scaled to each method's lattice, at a fixed length and at 0 K. A negative energy favours the boundary over the guest's lowest site in the bulk. In 20 tests, twice the area moved such an energy by about 0.04 eV on average (3 to 6% of the mean size), and by 0.2 eV at most. The lab check above isn't of these energies.", "sort": "in place of Mo", "distance_from_the_boundary's_plane_A": 0.72, "segregation_energy_eV": {"r²SCAN": -0.44, "PBEsol": -0.42, "RPBE": -0.44}}, "by_coverage": [{"guests_per_nm2": 0.99, "guests'_spacing_along_their_rows_and_between_those_A": [10.3, 9.8], "doubts": ["Some of these results are doubtful; see the notes after them."], "results": {"r²SCAN": {"specific_resistance_fOhm_m2": 0.833, "conductance_per_fOhm_m2": 0.5966, "perfect_crystal's_ballistic_conductance_per_fOhm_m2": 1.19, "percent_of_channels_reflected": 49.7, "program's_estimate_of_the_k_sum's_error_in_the_conductance_percent": 0.8}, "PBEsol": {"specific_resistance_fOhm_m2": 0.8, "conductance_per_fOhm_m2": 0.6195, "perfect_crystal's_ballistic_conductance_per_fOhm_m2": 1.23, "percent_of_channels_reflected": 49.6, "program's_estimate_of_the_k_sum's_error_in_the_conductance_percent": 0.8}, "LAK": {"specific_resistance_fOhm_m2": 0.88, "conductance_per_fOhm_m2": 0.5691, "perfect_crystal's_ballistic_conductance_per_fOhm_m2": 1.14, "percent_of_channels_reflected": 50.1, "program's_estimate_of_the_k_sum's_error_in_the_conductance_percent": 0.8}}, "clean_boundary's_specific_resistance_fOhm_m2": {"r²SCAN": 0.811, "PBEsol": 0.77, "LAK": 0.863}, "added_resistance_fOhm_m2": {"r²SCAN": 0.022, "PBEsol": 0.03, "LAK": 0.017}, "added_as_percent_of_the_clean": {"r²SCAN": 3, "PBEsol": 4, "LAK": 2}, "agreement": "The change is within our margin of 3% in some of the methods.", "in_r²SCAN": {"guest's_neighbours_within_1.25_times_its_shortest_bonds_A": {"Mo": [2.79, 2.81, 2.87, 2.91, 2.92, 2.94, 2.94, 3.07, 3.12, 3.16, 3.3, 3.33, 3.34, 3.44, 3.47]}, "widening_over_the_clean_boundary_A": 0.01, "grains'_slide_from_the_start_A": 0.06, "largest_change_in_a_distance_under_3.5_A_from_the_start_A": 0.05, "guest's_Bader_charge_e": 1.56}, "notes_on_the_results": {"doubts": ["In r²SCAN and PBEsol and LAK this cell or the clean one lacks the second, refined self-consistent run, so their difference is less sure.", "In the transmission's longer slab r²SCAN leaves a force of 0.11 eV/Å on a relaxed atom."]}}, {"guests_per_nm2": 3.95, "guests'_spacing_along_their_rows_and_between_those_A": [2.7, 9.3], "doubts": ["Some of these results are doubtful; see the notes after them."], "results": {"r²SCAN": {"specific_resistance_fOhm_m2": 0.996, "conductance_per_fOhm_m2": 0.5429, "perfect_crystal's_ballistic_conductance_per_fOhm_m2": 1.18, "percent_of_channels_reflected": 54.1, "program's_estimate_of_the_k_sum's_error_in_the_conductance_percent": 0.7}, "PBEsol": {"specific_resistance_fOhm_m2": 0.956, "conductance_per_fOhm_m2": 0.5644, "perfect_crystal's_ballistic_conductance_per_fOhm_m2": 1.23, "percent_of_channels_reflected": 53.9, "program's_estimate_of_the_k_sum's_error_in_the_conductance_percent": 0.7}, "LAK": {"specific_resistance_fOhm_m2": 1.05, "conductance_per_fOhm_m2": 0.5192, "perfect_crystal's_ballistic_conductance_per_fOhm_m2": 1.14, "percent_of_channels_reflected": 54.4, "program's_estimate_of_the_k_sum's_error_in_the_conductance_percent": 0.7}}, "clean_boundary's_specific_resistance_fOhm_m2": {"r²SCAN": 0.811, "PBEsol": 0.77, "LAK": 0.863}, "added_resistance_fOhm_m2": {"r²SCAN": 0.186, "PBEsol": 0.185, "LAK": 0.184}, "added_as_percent_of_the_clean": {"r²SCAN": 23, "PBEsol": 24, "LAK": 21}, "agreement": "All 3 methods with a value have it raise the resistance, by 21% to 24%.", "in_r²SCAN": {"guest's_neighbours_within_1.25_times_its_shortest_bonds_A": {"Mg": [2.73, 2.73], "Mo": [2.81, 2.88, 2.96, 3.02, 3.04, 3.09, 3.17, 3.18, 3.19, 3.39]}, "widening_over_the_clean_boundary_A": 0.07, "grains'_slide_from_the_start_A": 0.24, "largest_change_in_a_distance_under_3.5_A_from_the_start_A": 0.21, "guest's_Bader_charge_e": 1.53}, "notes_on_the_results": {"doubts": ["In r²SCAN and PBEsol and LAK this cell or the clean one lacks the second, refined self-consistent run, so their difference is less sure.", "In the transmission's longer slab r²SCAN leaves a force of 0.12 eV/Å on a relaxed atom."]}}], "the_boundary": {"about": "In r²SCAN, for the clean boundary in the periodic bicrystal. A bond joins atoms within 3.8 Å. An atom is disturbed if its neighbours lie, as a root mean square, over a tenth of the shortest bond from their places in either grain.", "lattice_constants_A": [3.151, 3.151, 3.151], "energy_J_m2": 1.931, "excess_volume_A3_per_A2": 0.25, "repeat's_area_A2": 25.3, "the_boundary's_plane_is": "a glide plane", "disturbed_atoms_per_nm2": 31.6, "net_bonds_missing_per_nm2": 7.9, "shortest_distances_A": {"bicrystal": {"Mo–Mo": 2.49}, "bulk": {"Mo–Mo": 2.73}}}, "structure_at_3.95_guests_per_nm2": {"guest's_place_among_the_atoms_between_counted_from_0": 13, "repeat_in_the_plane_A": [[2.7287, 0.0, 0.0], [0.9096, 9.2756, 0.0]], "lower_crystal": {"fills_the_heights_below_A": 3.212, "vectors_A": [[2.7287, 0.0, 0.0], [0.9096, 9.2756, 0.0], [-0.9096, 2.4973, 0.6179]], "atoms_A": [["Mo", 1.586, 8.213, 6.611]]}, "atoms_between_A": [["Mo", 1.593, 4.998, 3.517], ["Mo", 3.39, 7.497, 4.139], ["Mo", 1.586, 0.711, 4.756], ["Mo", 0.664, 3.208, 5.377], ["Mo", 2.498, 5.711, 5.976], ["Mo", 1.577, 8.223, 6.63], ["Mo", 2.506, 1.432, 7.224], ["Mo", 1.582, 3.922, 7.849], ["Mo", 0.66, 6.418, 8.42], ["Mo", 2.466, 8.939, 9.109], ["Mo", 0.719, 2.116, 9.678], ["Mo", 2.5, 4.681, 10.301], ["Mo", 1.459, 7.087, 10.814], ["Mg", 2.684, 0.363, 12.011], ["Mo", 1.717, 3.004, 12.012], ["Mo", 2.142, 7.269, 13.233], ["Mo", 2.875, 4.818, 13.677], ["Mo", 1.022, 2.219, 14.362], ["Mo", 2.905, 9.043, 14.96], ["Mo", 1.103, 6.519, 15.629], ["Mo", 1.967, 4.048, 16.158], ["Mo", 0.172, 1.552, 16.817], ["Mo", 1.991, 8.328, 17.426], ["Mo", 2.913, 5.82, 18.059], ["Mo", 1.064, 3.326, 18.65], ["Mo", 1.989, 0.826, 19.285], ["Mo", 1.074, 7.606, 19.904], ["Mo", 1.987, 5.105, 20.526], ["Mo", 2.893, 2.614, 21.129], ["Mo", 1.089, 0.12, 21.754]], "upper_crystal": {"fills_the_heights_above_A": 22.062, "vectors_A": [[-2.7287, 0.0, 0.0], [-0.9096, -9.2756, 0.0], [0.9096, -2.4973, 0.6179]], "atoms_A": [["Mo", 1.085, 3.334, 18.663]]}}, "run_times": ["r²SCAN relaxation between two leads, in our DFT code (52 atoms): 11 s on one H200.", "r²SCAN relaxation of a bicrystal and its third vector, in our DFT code, 2 runs (160 atoms): 113 to 327 s each on 32 vCPUs (Intel Xeon).", "r²SCAN relaxation between two leads, in our DFT code, 2 runs (52 to 208 atoms): 61 to 781 s each on 32 vCPUs (AMD EPYC, Intel Xeon).", "r²SCAN transmission in our DFT code (312 atoms): 562 s on one H100.", "PBEsol transmission in our DFT code (312 atoms): 502 s on one H100.", "LAK transmission in our DFT code (312 atoms): 798 s on one H100.", "r²SCAN transmission in our DFT code, 2 runs (78 atoms): 908 to 1,476 s each on 32 vCPUs (AMD EPYC 9755, Intel Xeon).", "PBEsol transmission in our DFT code, 2 runs (78 atoms): 664 to 988 s each on 32 vCPUs (AMD EPYC, AMD EPYC 9755).", "LAK transmission in our DFT code, 2 runs (78 atoms): 1,426 to 1,971 s each on 32 vCPUs (AMD EPYC, AMD EPYC 9755).", "r²SCAN relaxation of a bicrystal and its third vector, in our DFT code, 2 runs (40 atoms): 51 to 119 s each on 16 vCPUs (Intel Xeon)."]}